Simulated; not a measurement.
{"formula": "Ca3Rh2As4", "space_group": "C2/m", "property": "optical response and colour of a metal", "method": {"name": "r²SCAN", "program": "dft", "known_error": "In our tests on 21 metals, its reflectance near 633 nm missed the measured one by 4 percentage points in the median, but by 19 to 28 in copper, TiN and AuAl₂, and in an earlier test by 38 in VN."}, "notes": ["The spectrum is that of independent particles, without local fields or spin–orbit coupling. The free electrons' damping isn't calculated, but taken as 0.1 eV. The transitions between bands are smeared by 0.1 eV, and their lifetimes, which would smooth peaks and dips, are left out.", "A reflectance is a flat surface's at normal incidence, and the colour is that of its mirror reflection in daylight. They and ε are means over polarisations. The film is free-standing and has that mean ε, and the sunlight is AM1.5G. The sphere is far smaller than the wavelength, and a value for a range is a mean over photon energy.", "The lowest plasmon is taken as the first energy at which ε₁ rises through zero with an ε₂ under 2, or under 5 if that zero is sharp. The strongest peak of energy loss can lie far higher. Over 8 eV ε₁ often grazes zero, so the plasmon can be many eV wide, and another zero could have counted. Its energy hasn't been tested against measurement."], "values": {"unscreened_plasma_energy_of_free_electrons_eV": 2.51, "least_unscreened_plasma_energy_over_polarisations_eV": 0.93, "polarisation_of_plasmon_and_onset": "in the direction in which the crystal conducts best", "lowest_plasmon_eV": 15.96, "interband_onset_eV": null, "reflectance_percent": {"450 nm": 46, "550 nm": 50, "633 nm": 51, "650 nm": 51}, "permittivity_at_633_nm": {"ε1": -0.66, "ε2": 14}, "interband_ε2": {"0.5 eV": 39, "0.75 eV": 34, "1 eV": 29, "1.25 eV": 23, "1.5 eV": 20, "2 eV": 14, "3 eV": 8.1, "5 eV": 7.2}, "plasmonic_quality_−ε1/ε2_at_633_nm": 0.05, "colour_CIELAB": {"L*": 76, "a*": 1, "b*": 4, "C*": 4}, "sunlight_absorbed_by_an_opaque_piece_percent": 50, "daylight_through_a_10_nm_film_percent": 35, "width_of_hyperbolic_range_eV": 0.02, "absorption_of_a_small_sphere_in_water_um2_per_um3": {"400 to 700 nm": 19, "700 to 1350 nm": 5.4}, "mean_interband_ε2_from_800_to_2500_nm": 28}, "structure": {"cell": {"a": 11.179, "b": 4.263, "c": 8.431, "beta": 111.18}, "sites": [["Ca", "2a", 0, 0, 0], ["Ca", "4i", 0.3794, 0, 0.2945], ["Rh", "4i", 0.3051, 0, 0.623], ["As", "4i", 0.0952, 0, 0.3895], ["As", "4i", 0.2949, 0, 0.9113]], "relaxed_in": "r²SCAN", "starting_structure": "a calculated one from the Alexandria database"}, "ground_state": {"method": "r²SCAN", "program": "dft", "energy_above_hull_meV_per_atom": 87, "magnetic_order": "none"}, "notes_on_the_results": {"notes": ["The free electrons' plasma energy is 2.51 eV (3.4 along b, 2.6 at 20° from c and 0.9 at 41° from a). The plasmon is given for light polarised in the direction in which the crystal conducts best. That polarisation's ε₁ first rises through zero at 0.73 eV, but with an ε₂ of 23 that is too damped to count as a plasmon. The lowest zero that is sharp, or has little loss, is the plasmon at 15.96 eV.", "Up to 8 eV, the mean ε₂ of the transitions between bands has local peaks of 42 at 0.4 eV and 9.2 at 3.8 eV. For light polarised in the direction in which the crystal conducts best, the ε₂ of the transitions between bands is already over 1 at 0.3 eV, the lowest energy that is looked at, so no onset is given. A clear window, in which it stays under 1 just above the plasmon, is looked for only where the plasmon lies under 5 eV.", "At 633 nm, by axis, ε is −16 + 16i at 17° from c, 6.5 + 7.4i at 38° from a and 7.2 + 19i along b. Depending on the polarisation, the reflectance runs from 31 to 73%, a contrast of 42 points.", "Between 0.5 and 5 eV, a small sphere of it in water absorbs with its most prominent peak at 3.04 eV, where its cross-section for each volume is 37 μm² per μm³ and ε is −2.6 + 4.8i for the polarisation that absorbs most. By 5 eV that cross-section has risen further, to 60. The sphere's plasmon needs ε₁ near −3.5 and a small ε₂.", "From 0.85 eV to 3.31 eV, ε₁ is negative for one polarisation and positive for another, and that is the widest of several such stretches. But to count as hyperbolic it has to be larger in size than ε₂ in both, and no such range is 0.05 eV wide. Within that stretch it comes nearest at 2.07 eV, where ε is −13 + 13i at 14° from c and 7.7 + 7.7i at 35° from a."]}, "run_times": {"this_property": ["r²SCAN single point with independent-particle optics (9 atoms, 375 k-points, 142 bands, k·p interpolation between the k-points): 51 s on 16 vCPUs (AMD EPYC)."]}}